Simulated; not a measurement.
{"formula": "VCo2Ir", "space_group": "P4/mmm", "property": "Bader charges", "method": {"name": "r²SCAN, with Bader's analysis of the density", "program": "our DFT code", "known_error": "In our tests on over 100 crystals, our DFT code's and VASP's mean charges of an element differed by 0.01 e in the median, and by about 0.3 e at most, in perchlorates, where our DFT code's match a calculation with all the electrons."}, "notes": ["A Bader charge is not an oxidation state: in a salt it's usually smaller, and in an alloy it also counts how the atoms share the space.", "Our own script averages the atoms' charges, and gives any maximum of the density on a bond between two like atoms of a non-metal or metalloid to those atoms.", "Electrons between the atoms, as in an electride, count as an atom's unless the density has a maximum there.", "The values leave out spin–orbit coupling.", "The remaining notes are on the crystal's structure and ground state.", "r²SCAN puts the magnetic metals Cr, Fe and Co too low in energy beside many of their compounds, so one that has been made can seem unstable, most of all where that element is among its competing phases.", "r²SCAN can give a metal moments that are too large, or that the real one lacks, and can choose the wrong order."], "structure": {"cell": {"a": 3.624, "c": 3.666}, "sites": [["V", "1a", 0, 0, 0], ["Co", "2e", 0, 0.5, 0.5], ["Ir", "1c", 0.5, 0.5, 0]], "relaxed_in": "r²SCAN", "starting_structure": "a calculated one from the Alexandria database"}, "values": {"mean_charges_e": {"V": 1.22, "Co": -0.05, "Ir": -1.12}, "mean_basin_volumes_Å3": {"V": 8.8, "Co": 10.9, "Ir": 17.4}}, "ground_state": {"method": "r²SCAN", "program": "our DFT code", "energy_above_hull_meV_per_atom": 79, "magnetic_order": "ferrimagnetic"}, "run_times": {"this_property": ["Our DFT code, r²SCAN single point with Bader charges (4 atoms, 4,312 k-points, spin-polarised): 1.9 min on 4 vCPUs (AMD EPYC)."]}}